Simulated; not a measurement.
{"property": "how strain changes a hop's barrier", "host": "orthorhombic NiSi", "formula": "NiSi", "defect": "an interstitial N", "symbol": "N_i", "method": "Plane-wave PAW DFT, in a supercell of 96 sites with 4×4×4 k-points, Methfessel–Paxton smearing of 0.2 eV and the defect's own symmetry, at 0 K and without vibrations, dispersion or spin–orbit coupling. The starts are the lowest form and the highest saddle of the lowest path for long-range travel that a search with elastic bands had found in r²SCAN, without strain and with an older build. PBEsol relaxed the atoms to 0.005 eV/Å without strain, and to 0.01 at each strain of the series. The saddle, to twice those forces, came from a minimum-mode search on 2×2×2 k-points that tested its curvature and order once but not its ends, and was mostly followed by relaxations across that mode and our own Newton steps along it. r²SCAN and RPBE each moved the atoms again, without strain. Each method has its own lattice and elastic constants, and its cutoff's middle is 510 eV in PBEsol, 570 eV in r²SCAN and 510 eV in RPBE. Each relaxed cell was searched for lower electronic states of that symmetry. A strained one starts from the unstrained structure and magnetic order, so another form may come lower under strain. Dipoles come from the stress less the perfect supercell's, averaged over the defect's own symmetry.", "known_error": "This kind missed its check against measurements. The main methods missed five measured migration volumes, all small and four of them in metals, by 93% of their mean size on average, and one in its sign. PBEsol came within 15% on average of ten activation volumes of diffusion in Cu, Ag, Au and Al, but those are mostly the vacancy's formation. Five interstitials' anisotropies at rest in bcc metals came within 4% on average, though four were measured only as one range. No compound or saddle's anisotropy was checked. The k-mesh suits the barrier and the migration volume, in which its error mostly cancels, but is coarse for each state's own relaxation volume and dipole. ", "definitions": "Strain and stress are positive in tension. The conventional cell's a lies along x and its b in the plane of x and y, and tensors are listed as xx, yy, zz, yz, xz and xy. The elastic dipole is minus the formation energy's slope in the strain, with the atoms' chemical potentials fixed. The relaxation volume is that energy's slope in the pressure, where 1 Å³ is 6.24 meV/GPa. It's the crystal's change of volume at a fixed number of sites. An atom's listed neighbours are only its nearest, and may leave out bonds that are over about a tenth longer. The barrier is the saddle's energy over the lowest form's, which needn't lie beside it, and leaves out the defect's formation. The migration dipole is the saddle's less the mean over the lowest form's orientations, and a positive migration volume means that pressure raises the barrier. Under biaxial strain the crystal is a film on the named plane with a free face, and under uniaxial stress a bar along the named direction with free sides, both by linear elasticity.", "notes": ["In this host the slopes under biaxial strain or uniaxial stress depend on the k-mesh, and are rough. In four repeats on a finer k-mesh in this host, a slope under biaxial strain or uniaxial stress moved by 12 to 43% of its record's largest.", "Another saddle on the path lay within 0.15 eV of this one, and could become the highest under strain.", "Without strain, one such path runs only along one line, or any equivalent one, and the search found none as low that spreads further.", "The series has no value for the saddle at a biaxial strain of -2%, since the search left this saddle."], "host_crystal": {"space_group": "Pnma", "a_b_c_Å": {"PBEsol": [5.099, 3.359, 5.511], "r²SCAN": [5.111, 3.345, 5.568], "RPBE": [5.213, 3.379, 5.667]}, "volume_per_atom_Å3": {"PBEsol": 11.8, "r²SCAN": 11.9, "RPBE": 12.48}, "bulk_modulus_GPa": {"PBEsol": 182, "r²SCAN": 179, "RPBE": 156}, "elastic_constants_in_PBEsol_GPa": {"C11": 294, "C12": 178, "C13": 100, "C22": 244, "C23": 165, "C33": 246, "C44": 119, "C55": 142, "C66": 141}}, "lowest_form": {"structure_in_PBEsol": {"point_group_within_0.04_Å": "m", "in_words": "One N lies between the sites, with 2 Si at 1.72 to 1.81 Å and 3 Ni at 1.91 to 1.97 Å.", "nearest_atoms_Å": ["N 0.00 0.00 0.00", "Si -1.71 0.00 0.20", "Si 1.09 0.00 -1.45", "Ni 0.26 0.00 1.90", "Ni 0.15 1.94 -0.34", "Ni 0.15 -1.94 -0.34"]}, "Bader_charges_and_volumes_in_PBEsol": "N -1.94 e and 10.4 Å³; the perfect host's Ni -0.57 e and 12.2 Å³; the perfect host's Si +0.57 e and 11.4 Å³", "elastic_dipole_eV": {"PBEsol": [8.4, 15.0, 8.0, 0.0, 0.5, 0.0], "r²SCAN": [8.1, 15.3, 8.3, 0.0, 1.2, 0.0], "RPBE": [7.7, 13.5, 7.5, 0.0, 1.1, 0.0]}, "relaxation_volume_Å3": {"PBEsol": 8.1, "r²SCAN": 8.7, "RPBE": 9.2}}, "saddle": {"structure_in_PBEsol": {"point_group_within_0.04_Å": "1", "in_words": "One N lies between the sites, with 2 Si at 1.75 to 1.76 Å and 2 Ni at 1.84 to 1.91 Å. The host's other largest moves are Ni by 0.44 Å, Si by 0.35 Å and Ni by 0.32 Å.", "nearest_atoms_Å": ["N 0.00 0.00 0.00", "Si -0.05 0.49 1.68", "Si -0.48 -1.17 -1.23", "Ni 1.31 0.81 -0.99", "Ni -1.74 0.77 -0.10"]}, "Bader_charges_and_volumes_in_PBEsol": "N -1.95 e and 10.4 Å³", "elastic_dipole_eV": {"PBEsol": [15.1, 10.6, 10.7, -3.9, -5.5, 0.2], "r²SCAN": [14.6, 10.7, 11.9, -5.1, -5.7, 0.2], "RPBE": [12.6, 9.2, 11.1, -4.7, -4.9, 0.3]}, "relaxation_volume_Å3": {"PBEsol": 10.8, "r²SCAN": 11.2, "RPBE": 11.5}}, "hop": {"largest_moves_between_its_ends": "N by (-0.6, 0.2, -0.4) Å", "barrier_eV": {"PBEsol": 0.8, "r²SCAN": 0.9, "RPBE": 0.69}, "migration_dipole_eV": {"PBEsol": [6.7, -4.4, 2.8, -3.9, -5.5, 0.2], "r²SCAN": [6.6, -4.6, 3.6, -5.1, -5.7, 0.2], "RPBE": [4.8, -4.3, 3.6, -4.7, -4.9, 0.3]}, "migration_volume_Å3": {"PBEsol": 2.7, "r²SCAN": 2.5, "RPBE": 2.3}, "slopes_of_the_barrier": {"meV_per_%_of_biaxial_strain": {"(0 0 1)": {"PBEsol": 6, "r²SCAN": 16, "RPBE": 30}}, "meV_per_%_of_strain_under_uniaxial_stress": {"[1 0 0]": {"PBEsol": -108, "r²SCAN": -105, "RPBE": -90}}}, "classical_rates_with_an_assumed_prefactor_of_1e13_per_s": {"at_400_°C": {"log10_of_hops_per_s": {"PBEsol": 7.0, "r²SCAN": 6.3, "RPBE": 7.8}, "factor_at_1_GPa_of_pressure": {"PBEsol": 0.74, "r²SCAN": 0.77, "RPBE": 0.78}, "range_of_the_methods_in_decades": 1.5}}}, "agreement_of_the_methods": "Each of the defect's volumes and slopes has 3 methods. Of the 5 that aren't close to zero, they agree on every sign, and their range is a median 16% of the largest size.", "series_in_PBEsol": {"hydrostatic_pressure": {"volume_change_%": [-1.5, 0.0, 1.5], "pressure_GPa": [2.82, 0.0, -2.63], "lowest_form": {"mean_distance_from_N_to_its_2_nearest_Si_Å": [1.761, 1.768, 1.775]}, "saddle": {"mean_distance_from_N_to_its_2_nearest_Si_Å": [1.75, 1.756, 1.762]}, "barrier_eV": [0.85, 0.803, 0.757]}, "biaxial_strain_on_(0 0 1)": {"strain_%": [-2.0, -1.0, 0.0, 1.0, 2.0], "stress_GPa": [-6.68, -3.2, 0.0, 2.91, 5.59], "volume_change_per_unit_strain": 0.92, "lowest_form": {"mean_distance_from_N_to_its_2_nearest_Si_Å": [1.778, 1.772, 1.768, 1.765, 1.764]}, "saddle": {"mean_distance_from_N_to_its_2_nearest_Si_Å": [null, 1.742, 1.756, 1.769, 1.784]}, "barrier_eV": [null, 0.808, 0.803, 0.82, 0.854]}, "uniaxial_stress_along_[1 0 0]": {"strain_%": [-1.0, 0.0, 1.0], "stress_GPa": [-1.74, 0.0, 1.46], "volume_change_per_unit_strain": 0.32, "lowest_form": {"mean_distance_from_N_to_its_2_nearest_Si_Å": [1.764, 1.768, 1.771]}, "saddle": {"mean_distance_from_N_to_its_2_nearest_Si_Å": [1.75, 1.756, 1.763]}, "barrier_eV": [0.922, 0.803, 0.704]}}, "run_times": ["PBEsol relaxation and search for lower states of the perfect supercell, in the DFT code (96 atoms): 50 s on 32 vCPUs (AMD EPYC).", "PBEsol relaxation and search for lower states, in the DFT code (97 atoms): 291 s on 32 vCPUs (AMD EPYC).", "PBEsol relaxations and searches for lower states under strain of the perfect supercell, in the DFT code, 3 runs (96 atoms): 115 to 223 s each on 32 vCPUs (AMD EPYC).", "PBEsol relaxations and searches for lower states under strain, in the DFT code, 3 runs (97 atoms): 468 to 1,193 s each on 32 vCPUs (AMD EPYC, Intel Xeon).", "PBEsol saddle search, in the DFT code (97 atoms): 241 s on 32 vCPUs (AMD EPYC).", "PBEsol saddle search and search for lower states, in the DFT code (97 atoms): 438 s on 32 vCPUs (AMD EPYC).", "PBEsol saddle searches and searches for lower states under strain, in the DFT code, 3 runs (97 atoms): 960 to 4,692 s each on 32 vCPUs (AMD EPYC).", "r²SCAN relaxation and search for lower states of the perfect supercell, in the DFT code (96 atoms): 93 s on 32 vCPUs (AMD EPYC).", "r²SCAN relaxation and search for lower states, in the DFT code (97 atoms): 446 s on 32 vCPUs (AMD EPYC).", "r²SCAN saddle search and search for lower states, in the DFT code (97 atoms): 930 s on 32 vCPUs (Intel Xeon).", "RPBE relaxation and search for lower states of the perfect supercell, in the DFT code (96 atoms): 75 s on 32 vCPUs (AMD EPYC).", "RPBE relaxation and search for lower states, in the DFT code (97 atoms): 285 s on 32 vCPUs (AMD EPYC).", "RPBE saddle search and search for lower states, in the DFT code (97 atoms): 551 s on 32 vCPUs (AMD EPYC)."]}